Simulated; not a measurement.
{"formula": "Pb4(BO3)2(SO4)", "space_group": "P2_1/c", "property": "relaxed structure and ground state", "method": {"name": "r²SCAN+D3", "program": "dft", "in_general": "The crystal is relaxed with density functional theory in a plane-wave PAW code, using r²SCAN+D3, with spin. That is r²SCAN, a meta-GGA functional, with the D3(BJ) correction for dispersion forces. DFT starts from a learned potential's guess (PET-MAD or PET-OMat) where that lies near the starting structure, and from the starting structure too where the guess goes far. A few collinear magnetic orders are tried wherever a moment survives, and the relaxation keeps the starting symmetry unless such an order lowers it. All this is at 0 K, for perfectly ordered crystals, without zero-point energy, spin–orbit coupling or a Hubbard U. D3 adds an attraction between pairs of atoms, whose strength goes by their elements and their numbers of neighbours. It is used with Becke–Johnson damping and without its three-body term. D4 has one, but its pair terms differ too, since they depend on charges and have other fitted numbers. In the binding between layers, chains or molecules, that difference outweighed the triples in about half of 38 crystals that we compared. For some elements the pairs' strength can change abruptly with the number of neighbours, which put steps of up to 75 meV per atom in the energies of their measured crystals as we scaled the cells. Such steps turned up with Cr, Mn, Fe, Co, Ni, Ge, Mo, Tc, Ru, Pd, In, Sn, W, Re, Tl and Pb, though seldom with some of them.", "caveats": ["Spin–orbit coupling, which is left out, may narrow this gap. In our tests on 186 insulators with lead, pooled over methods from PBE and r²SCAN to hybrids and G₀W₀, it took 0.3 eV off the gap in the median, and up to 1.4."]}, "notes": ["The dispersion term of r²SCAN+D3 can change abruptly with an atom's number of neighbours. As we scaled measured crystals' cells, this put steps of up to 6 meV per atom in the energies of some with Pb. We didn't check this crystal or its elements' references for such a step. One could make its cell and energy wrong."], "values": {"volume_Å3_per_atom": 14.47, "density_g_per_cm3": 7.04, "formation_energy_eV_per_atom": -1.826, "band_gap_eV": 3.49, "least_direct_gap_eV": 3.65, "magnetic_order": "none"}, "structure": {"cell": {"a": 6.942, "b": 15.819, "c": 9.533, "beta": 109.93}, "sites": [["Pb", "4e", 0.0007, 0.179, 0.4246], ["Pb", "4e", 0.1388, 0.0616, 0.7972], ["Pb", "4e", 0.3495, 0.0698, 0.2007], ["Pb", "4e", 0.45, 0.6732, 0.9089], ["B", "4e", 0.2024, 0.2452, 0.2263], ["B", "4e", 0.2665, 0.5027, 1.0004], ["S", "4e", 0.2879, 0.6337, 0.5107], ["O", "4e", 0.0551, 0.2006, 0.7409], ["O", "4e", 0.0892, 0.5971, 0.5026], ["O", "4e", 0.1809, 0.5082, 0.8465], ["O", "4e", 0.2321, 0.067, 0.5757], ["O", "4e", 0.2565, 0.2442, 0.1013], ["O", "4e", 0.2825, 0.1835, 0.3348], ["O", "4e", 0.3001, 0.7245, 0.5558], ["O", "4e", 0.3159, 0.6273, 0.3639], ["O", "4e", 0.3884, 0.5682, 0.0754], ["O", "4e", 0.4559, 0.5889, 0.6274]], "relaxed_in": "r²SCAN+D3", "starting_structure": "a measured one from the Crystallography Open Database", "before_relaxation": {"space_group": "P2_1/c", "cell": {"a": 6.936, "b": 15.878, "c": 9.605, "beta": 110.77}, "sites": [["Pb", "4e", 0.0065, 0.1779, 0.4249], ["Pb", "4e", 0.1447, 0.0603, 0.7964], ["Pb", "4e", 0.3497, 0.0714, 0.2047], ["Pb", "4e", 0.4379, 0.6756, 0.9053], ["B", "4e", 0.2041, 0.2479, 0.2257], ["B", "4e", 0.263, 0.5039, 0.9989], ["S", "4e", 0.2847, 0.6338, 0.512], ["O", "4e", 0.0576, 0.1973, 0.7388], ["O", "4e", 0.0853, 0.5986, 0.4966], ["O", "4e", 0.1791, 0.5066, 0.8438], ["O", "4e", 0.2309, 0.0648, 0.5754], ["O", "4e", 0.2607, 0.2471, 0.1042], ["O", "4e", 0.2796, 0.1848, 0.3329], ["O", "4e", 0.2956, 0.7232, 0.5596], ["O", "4e", 0.3177, 0.631, 0.369], ["O", "4e", 0.3844, 0.5701, 0.0724], ["O", "4e", 0.4489, 0.589, 0.6284]]}}, "measured": ["Measured at 294 K: a = 6.936 Å, b = 15.878 Å, c = 9.605 Å and β = 110.77° (Ruan et al., Journal of Solid State Chemistry, 2018; COD 1561146). The relaxed volume is 0.5% smaller. In the measured cell, the relaxed fractional coordinates put every atom within 0.09 Å of its measured place."], "notes_on_the_results": {"notes": ["Relaxed Pb₄(BO₃)₂(SO₄): space group P2_1/c, 68 atoms in the primitive cell, 14.47 Å³ per atom, 7.04 g/cm³", "Neighbours: Pb1 has 7 O at 2.33 to 2.99 Å [1 more O at 3.22 Å]. Pb2 has 5 O at 2.29 to 2.92 Å [2 more O at 3.21 to 3.27 Å]. Pb3 has 6 O (3 at 2.28 to 2.44 and 3 at 2.75 to 2.92 Å) [1 more O at 3.03 Å]. Pb4 has 6 O at 2.43 to 3.01 Å [1 more O at 3.15 Å]. B1 and B2 have 3 O at 1.37 to 1.39 Å. S has 4 O (1 at 1.47, 1 at 1.48 and 2 at 1.49 Å). O1 has 1 B at 1.38 Å and 3 Pb (1 at 2.29, 1 at 2.70 and 1 at 2.93 Å). O2 has 1 S at 1.47 Å and 1 Pb at 2.92 Å (S–O–Pb 138°). O3 and O9 have 1 B at 1.37 to 1.39 Å and 2 Pb at 2.28 to 2.44 Å. O4 and O6 have 1 B at 1.38 to 1.39 Å and 3 Pb at 2.34 to 2.74 Å. O5 has 1 B at 1.37 Å and 3 Pb (1 at 2.33, 1 at 2.45 and 1 at 2.92 Å). O7 has 1 S at 1.49 Å and 2 Pb at 2.58 and 2.64 Å. O8 has 1 S at 1.48 Å and 2 Pb at 2.75 and 2.99 Å. O10 has 1 S at 1.49 Å and 3 Pb (1 at 2.69, 1 at 2.77 and 1 at 3.01 Å). The shortest Pb–B distance is 2.90 Å and Pb–Pb 3.60 Å.", "Formation energy: −1.826 eV per atom, from fcc Pb (space group Fm-3m), α-rhombohedral B (space group R-3m), orthorhombic S₈ (space group Fddd) and O₂ molecules.", "Magnetism: no moments survive from a start with parallel spins.", "Band gap (r²SCAN+D3): 3.49 eV, indirect, from the zone-boundary point k = (0, 0.5, 0.5) to Γ. The least direct gap is 3.65 eV, at Γ. Spin–orbit coupling, which is left out, may narrow this gap. In our tests on 186 insulators with lead, pooled over methods from PBE and r²SCAN to hybrids and G₀W₀, it took 0.3 eV off the gap in the median, and up to 1.4. Here k is in the reciprocal axes of the conventional cell."]}, "run_times": {"this_calculation": ["The learned potential PET-MAD, first guess at the structure, which DFT may not use (68 atoms): 17 s on 4 vCPUs (Intel Xeon).", "r²SCAN+D3 single point (68 atoms, 12 k-points, spin-polarised): 33 s on 16 vCPUs (AMD EPYC).", "r²SCAN+D3 relaxation, 2 runs (68 atoms): 42 s (40 k-points, 2 steps) and 59 s (12 k-points, 9 steps) on 16 vCPUs.", "r²SCAN+D3 single point with band energies, 2 runs (68 atoms, 12 k-points): 70 s (bands at 49 k-points) and 2.2 min (bands at 25 k-points) on 16 vCPUs.", "s-dftd3, D3 dispersion energies at several volumes (68 atoms): 1 s on 4 vCPUs (Intel Xeon).", "Together these used 91 vCPU-minutes."]}}